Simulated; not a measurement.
{"material": "YB₂ on GaN(000-1)", "family": "contacts to nitride semiconductors", "design": {"semiconductor": "GaN", "face": "(000-1)", "contact": "YB2"}, "name": "YB₂ on GaN(000-1)", "semiconductor": "GaN", "semiconductor_face": "(000-1)", "contact": "YB2", "contact_structure": "relaxed from COD 1510853", "contact_space_group": "P6/mmm", "spin": "none, so any magnetic order is left out", "terminating_element": null, "segregated_element": null, "method": "Periodic cells of alternating semiconductor and contact, each with two interfaces and its own orientation of the contact, which takes the strain. The learned potential PET-MAD chose each cell's endings and arrangement. Our DFT code then relaxed all but the semiconductor's middle in r²SCAN (PAW, 480 eV). A barrier joins r²SCAN's Fermi level to the bulk's HSE06 band edges through the electrostatic potential in that middle, with spin–orbit coupling in the valence edge. It is the named face's, and the interface energy is the mean of that face's and the opposite one's. The interface energy is against the bulk semiconductor and the strained contact, whose strain energy is the learned potential's, at the chemical potentials given, which are in the middle of any range that is left free, and against the pure element for any added atoms. That with no reservoir has each cell at the potentials that favour it least, of those that the two crystals allow. A relaxation has settled once its forces are under 0.12 eV/Å and the next step promises under 0.03 eV, or once they are under 0.35 eV/Å and two steps have gained under 0.03 eV.", "check_against_measurements": {"summary": "This method failed its comparison with measurements on such contacts. Against published electron barriers of 13 contacts on GaN and AlN, it was 1.16 eV off (root mean square), though studies of n-type and p-type layers differ by more than that among themselves. Within one study, the difference between two contacts was 1.00 eV off, which is worse than the 0.42 eV of predicting none. AlGaN₂, BN, most compounds and interface energies are unchecked. That comparison came before the search was made to favour stoichiometric faces, and a rerun of most of its cases was still worse than predicting none. The calculated gaps of GaN and AlN are 3.15 and 5.61 eV, against a measured 3.43 (Liu et al., MRS Proceedings) and 6.02 (Physical Review B 82, 075208, 2010). So these values are this method's, and aren't known to be a real contact's.", "properties": {}}, "notes": ["with one cell, the barrier is that of the arrangement found, and another search could give a different one", "on this polar face the barrier is rough, as the potential's slope in the semiconductor's middle is followed in a straight line to the face", "every interface is clean and at 0 K; the search lets the outer 3 to 4 Å of each crystal mix, which for a reactive metal can take up most or all of the contact, as that may be only 11 Å thick", "the search is short and can miss the lowest arrangement, and the barriers have no image lowering or band bending", "the k-mesh is shifted to leave out the zone's centre, so states at a band's very edge aren't sampled; a negative barrier means that the Fermi level lies in the band, and its size is rough", "VASP supplied the band edges' small steps from the k-mesh to the true extrema, and the spin–orbit shift", "in choosing the cells, any more or less N than a stoichiometric face has was priced at whichever end of the semiconductor's range of chemical potentials favours it least", "the search could add or remove outer atoms, so the element that meets the contact needn't be the one that usually ends this face"], "caution": "Some of these results are doubtful; see the notes after them.", "electron_barrier_eV": -0.49, "hole_barrier_eV": 3.64, "hse06_band_gap_eV": 3.15, "interface_energy_J_per_m2": 0.19, "interface_energy_with_no_reservoir_J_per_m2": 1.61, "values_are": "means over the cells", "cells_without_a_result": 0, "barrier_standard_error_eV": 0.27, "barrier_standard_error_is": "from the 0.27 eV by which such a contact's cells usually scatter", "chemical_potentials_against_the_elements_eV": {"Ga": -0.65, "N": -0.65, "Y": -0.96, "B": -0.48}, "cells": [{"contact_face": "(0001)", "contact_strains_percent": [-3.4, -3.4], "area_angstrom2": 26.4, "formula": "B19Ga24N26Y13", "electron_barrier_eV": -0.49, "hole_barrier_eV": 3.64, "interface_energy_J_per_m2": 0.19, "rough_electron_barrier_at_the_opposite_face_eV": 0.77, "depth_of_the_deepest_atom_whose_bonding_differs_from_the_bulks_angstrom": 5.2, "k_mesh": [6, 6, 1], "largest_force_eV_per_angstrom": 0.048, "relaxation_settled": true, "thickest_mixed_layer_angstrom": 1.3, "contact_atoms": 32, "contact_atoms_over_3.6_angstrom_from_the_semiconductors": 21, "structure_from_the_learned_potential": {"lattice_angstrom": [[4.783, 2.761, 0.0], [-4.783, 2.761, 0.0], [-2.505, 0.425, 38.13]], "species": ["B", "B", "B", "B", "B", "B", "Y", "Y", "Y", "N", "N", "N", "B", "Y", "Ga", "N", "N", "Ga", "Ga", "Ga", "Ga", "Ga", "N", "N", "N", "Ga", "Ga", "Ga", "N", "N", "N", "Ga", "Ga", "Ga", "N", "N", "N", "Ga", "Ga", "Ga", "N", "N", "N", "Ga", "Ga", "Ga", "N", "N", "N", "Ga", "Ga", "Ga", "N", "N", "N", "Ga", "Ga", "Ga", "N", "N", "N", "Y", "Y", "Y", "B", "B", "B", "B", "B", "B", "Y", "Y", "Y", "B", "B", "B", "B", "B", "B", "Y", "Y", "Y"], "cartesian_positions_angstrom": [[-0.672, 5.11, -15.807], [0.932, 6.027, -15.792], [2.51, 3.281, -15.784], [-0.683, 3.249, -15.79], [0.916, 2.34, -15.762], [2.517, 5.104, -15.743], [0.834, 4.182, -13.866], [4.164, 4.102, -13.809], [-2.222, 4.265, -13.866], [1.242, 5.998, -12.326], [2.355, 3.641, -12.244], [-0.933, 3.006, -12.287], [2.48, 5.142, -12.1], [0.915, 2.388, -10.961], [-0.224, 3.647, -8.406], [-0.152, -0.068, -7.486], [-1.725, 2.654, -7.484], [2.856, 3.482, -7.602], [1.458, 0.724, -8.416], [-1.603, 2.778, -5.527], [0.014, -0.022, -5.528], [1.591, 2.754, -5.524], [-3.196, 3.68, -4.887], [3.209, 3.688, -4.862], [0.001, 3.67, -4.889], [-3.188, 3.682, -2.917], [3.188, 3.682, -2.917], [0.0, 3.682, -2.917], [-1.594, 2.761, -2.277], [0.0, 0.0, -2.277], [1.594, 2.761, -2.277], [-1.594, 2.761, -0.32], [0.0, 0.0, -0.32], [1.594, 2.761, -0.32], [-3.188, 3.682, 0.32], [3.188, 3.682, 0.32], [0.0, 3.682, 0.32], [-3.188, 3.682, 2.277], [3.188, 3.682, 2.277], [0.0, 3.682, 2.277], [-1.594, 2.761, 2.917], [0.0, 0.0, 2.917], [1.594, 2.761, 2.917], [-1.593, 2.765, 4.852], [0.001, 0.003, 4.852], [1.595, 2.765, 4.852], [-3.188, 3.685, 5.519], [3.189, 3.685, 5.519], [0.0, 3.684, 5.519], [1.594, 0.926, 7.44], [-1.594, 0.926, 7.44], [0.0, 3.687, 7.44], [-1.595, 2.766, 8.115], [-0.001, 0.005, 8.115], [1.594, 2.766, 8.115], [-1.592, 2.769, 10.018], [0.002, 0.008, 10.018], [1.596, 2.769, 10.018], [0.001, 3.689, 10.806], [-1.593, 0.928, 10.806], [1.596, 0.928, 10.806], [-3.185, 1.845, 12.597], [-1.591, 4.606, 12.597], [0.003, 1.845, 12.597], [-4.777, 2.765, 14.464], [-1.588, 2.765, 14.464], [1.6, 2.765, 14.463], [0.005, 3.686, 14.472], [-1.59, 0.925, 14.472], [-3.184, 3.686, 14.472], [0.005, 1.847, 16.454], [-3.183, 1.847, 16.453], [-1.589, 4.608, 16.454], [-1.586, 0.927, 18.416], [0.008, 3.689, 18.416], [-3.181, 3.689, 18.416], [-4.774, 2.767, 18.415], [1.603, 2.767, 18.416], [-1.586, 2.767, 18.416], [0.007, 1.85, 20.385], [-3.181, 1.849, 20.384], [-1.587, 4.609, 20.385]]}, "structure_relaxed_in_r2scan": {"lattice_angstrom": [[4.783, 2.761, 0.0], [-4.783, 2.761, 0.0], [-2.52, 0.414, 38.148]], "species": ["B", "B", "B", "B", "B", "B", "Y", "Y", "Y", "N", "N", "N", "B", "Y", "Ga", "N", "N", "Ga", "Ga", "Ga", "Ga", "Ga", "N", "N", "N", "Ga", "Ga", "Ga", "N", "N", "N", "Ga", "Ga", "Ga", "N", "N", "N", "Ga", "Ga", "Ga", "N", "N", "N", "Ga", "Ga", "Ga", "N", "N", "N", "Ga", "Ga", "Ga", "N", "N", "N", "Ga", "Ga", "Ga", "N", "N", "N", "Y", "Y", "Y", "B", "B", "B", "B", "B", "B", "Y", "Y", "Y", "B", "B", "B", "B", "B", "B", "Y", "Y", "Y"], "cartesian_positions_angstrom": [[-0.66, 5.114, -15.812], [0.943, 6.019, -15.79], [2.52, 3.279, -15.781], [-0.672, 3.241, -15.786], [0.925, 2.344, -15.768], [2.525, 5.107, -15.763], [0.856, 4.178, -13.856], [4.16, 4.104, -13.809], [-2.21, 4.243, -13.876], [1.257, 6.01, -12.318], [2.367, 3.65, -12.226], [-0.909, 3.005, -12.272], [2.496, 5.151, -12.095], [0.925, 2.392, -11.008], [-0.256, 3.656, -8.434], [-0.173, -0.075, -7.487], [-1.749, 2.652, -7.485], [2.821, 3.472, -7.585], [1.444, 0.716, -8.437], [-1.615, 2.773, -5.534], [-0.0, -0.022, -5.536], [1.587, 2.758, -5.526], [-3.205, 3.682, -4.878], [3.202, 3.69, -4.842], [-0.008, 3.669, -4.878], [-3.188, 3.682, -2.917], [3.188, 3.682, -2.917], [0.0, 3.682, -2.917], [-1.594, 2.761, -2.277], [0.0, 0.0, -2.277], [1.594, 2.761, -2.277], [-1.594, 2.761, -0.32], [0.0, 0.0, -0.32], [1.594, 2.761, -0.32], [-3.188, 3.682, 0.32], [3.188, 3.682, 0.32], [0.0, 3.682, 0.32], [-3.188, 3.682, 2.277], [3.188, 3.682, 2.277], [0.0, 3.682, 2.277], [-1.594, 2.761, 2.917], [0.0, 0.0, 2.917], [1.594, 2.761, 2.917], [-1.593, 2.764, 4.862], [0.001, 0.003, 4.862], [1.595, 2.764, 4.862], [-3.187, 3.685, 5.509], [3.19, 3.685, 5.509], [0.001, 3.685, 5.509], [1.596, 0.926, 7.453], [-1.592, 0.926, 7.453], [0.002, 3.687, 7.453], [-1.592, 2.767, 8.098], [0.002, 0.006, 8.098], [1.596, 2.767, 8.098], [-1.591, 2.769, 10.038], [0.003, 0.008, 10.038], [1.597, 2.769, 10.037], [0.003, 3.691, 10.761], [-1.591, 0.93, 10.761], [1.597, 0.93, 10.761], [-3.184, 1.834, 12.646], [-1.59, 4.595, 12.646], [0.004, 1.834, 12.646], [-4.778, 2.757, 14.482], [-1.59, 2.757, 14.482], [1.599, 2.757, 14.482], [0.005, 3.678, 14.496], [-1.59, 0.917, 14.496], [-3.184, 3.678, 14.496], [0.004, 1.838, 16.47], [-3.184, 1.837, 16.471], [-1.589, 4.598, 16.47], [-1.588, 0.902, 18.435], [0.005, 3.666, 18.435], [-3.185, 3.664, 18.434], [-4.778, 2.774, 18.436], [1.599, 2.773, 18.439], [-1.589, 2.773, 18.437], [0.004, 1.84, 20.402], [-3.181, 1.84, 20.397], [-1.591, 4.598, 20.4]]}}], "notes_on_the_results": {"notes": ["at electron barriers under 0.29 eV the Fermi level is inside r²SCAN's own conduction band, whose electrons may hold the barrier up", "the search could add or remove atoms at the chemical potentials given, as if from a reservoir, and the interface energy includes what that gained; had the two crystals been their only source, with pure elements left over, the same cells would give 1.61 J/m², or less if those elements reacted in turn"]}, "run_times": ["structure search with the learned potential PET-MAD, 2 runs (82 to 195 atoms): 524 to 993 s each on 16 vCPUs (AMD EPYC).", "r²SCAN relaxation in our DFT code (82 atoms): 180 s on 16 vCPUs (Intel Xeon).", "r²SCAN single point in our DFT code (82 atoms): 248 s on 16 vCPUs (Intel Xeon)."]}